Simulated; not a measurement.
{"formula": "CoP", "space_group": "Pnma", "property": "relaxed structure and ground state", "method": {"name": "RPBE", "program": "dft", "in_general": "The crystal is relaxed with density functional theory in a plane-wave PAW code, using RPBE, a GGA functional, with spin. DFT starts from a learned potential's guess (PET-MAD or PET-OMat) where that lies near the starting structure, and from the starting structure too where the guess goes far. A few collinear magnetic orders are tried wherever a moment survives, and the relaxation keeps the starting symmetry unless such an order lowers it. All this is at 0 K, for perfectly ordered crystals, without zero-point energy, spin–orbit coupling, a Hubbard U or long-range dispersion forces."}, "values": {"volume_Å3_per_atom": 11.69, "density_g_per_cm3": 6.38, "formation_energy_eV_per_atom": -0.517, "band_gap_eV": 0.0, "magnetic_order": "none"}, "structure": {"cell": {"a": 5.099, "b": 3.288, "c": 5.58}, "sites": [["Co", "4c", -0.0006, 0.25, 0.1969], ["P", "4c", 0.1913, 0.25, 0.5821]], "relaxed_in": "RPBE", "starting_structure": "a measured one from the Crystallography Open Database", "before_relaxation": {"space_group": "Pnma", "cell": {"a": 5.076, "b": 3.281, "c": 5.599}, "sites": [["Co", "4c", 0.005, 0.25, 0.2], ["P", "4c", 0.19, 0.25, 0.57]]}}, "measured": ["Measured at an unlisted temperature: a = 5.076 Å, b = 3.281 Å and c = 5.599 Å (Wyckoff, Crystal Structures, volume 1, 1963; COD 9008928). The relaxed volume is 0.3% larger. In the measured cell, the relaxed fractional coordinates put every atom within 0.07 Å of its measured place."], "notes_on_the_results": {"notes": ["Relaxed CoP: space group Pnma, 8 atoms in the primitive cell, 11.69 Å³ per atom, 6.38 g/cm³", "Neighbours: Co has 6 P at 2.21 to 2.37 Å and 4 Co (2 at 2.62 and 2 at 2.74 Å) [CoP₆ octahedron, angles 72 to 106°]. P has 6 Co at 2.21 to 2.37 Å.", "Formation energy: −0.517 eV per atom, from ferromagnetic hcp Co (space group P6_3/mmc) and black P (space group Cmce; measured enthalpies usually start from red P or else from white P, which lies higher).", "Magnetism: no moments. No lower state came from starting with parallel or opposed spins.", "Band gap (RPBE): none, so it is a metal. The density of states at the Fermi level, averaged over about 0.1 eV, is 0.56 per eV per atom."]}, "run_times": {"this_calculation": ["RPBE single point, 11 runs (8 atoms): from 5 s (384 k-points, light settings) to 9 s (350 k-points, spin-polarised, light settings) on 4 vCPUs, summing to 81 s.", "RPBE single point, 2 runs (16 atoms, spin-polarised, light settings): 6 s (192 k-points) and 11 s (180 k-points) on 16 vCPUs.", "RPBE relaxation (8 atoms, 400 k-points, 7 steps): 23 s on 4 vCPUs (Intel Xeon).", "RPBE single point with band energies (8 atoms, 480 k-points, bands at 360 k-points): 15 s on 4 vCPUs (Intel Xeon).", "Together these used 12 vCPU-minutes."]}}